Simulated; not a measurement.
{"formula": "UN2", "space_group": "Fm-3m", "property": "band gap", "method": {"name": "HSE06, without phonons or spin–orbit coupling, but for the values that name the coupling", "program": "dft", "known_error": "In our three tests on gaps that end in an empty f level, HSE06 without spin–orbit coupling lay 0 to 1.1 eV above the measured optical gap."}, "notes": ["HSE06's band edges were sought on its k-mesh, at points where the ground state's bands lie at or near their edges, and where its own levels pointed to a narrower gap. So a place that symmetry doesn't fix is usually taken from those bands, and is only rough.", "The change that spin–orbit coupling makes to the gap is from HSE06 made self-consistent with it.", "Coordinates of k are in the reciprocal axes of the conventional cell.", "The remaining notes are on the crystal's structure and ground state.", "In our tests against measurement, r²SCAN bound U₂N₃ too strongly, by 0.12 to 0.15 eV per atom, though it had UN's formation energy right."], "values": {"band_gap_eV": 1.46, "gap_type": "indirect", "valence_top_at": "near k = (0.64, 0.64, 0)", "conduction_bottom_at": "L", "least_direct_gap_eV": 1.76, "least_direct_gap_at": "near k = (0.64, 0.64, 0)", "band_gap_with_spin_orbit_eV": 1.36, "least_direct_gap_with_spin_orbit_eV": 1.67}, "structure": {"cell": {"a": 5.264}, "sites": [["U", "4a", 0, 0, 0], ["N", "8c", 0.25, 0.25, 0.25]], "relaxed_in": "r²SCAN", "starting_structure": "a measured one from the Crystallography Open Database"}, "ground_state": {"method": "r²SCAN", "program": "dft", "energy_above_hull_meV_per_atom": 0, "band_gap_eV": 0.85, "band_gap_with_spin_orbit_eV": 0.75, "magnetic_order": "none"}, "run_times": {"this_property": ["HSE06 single point with band energies, 2 runs (3 atoms): 9 s (5×5×5 k-mesh, bands at 3 k-points) and 25 s (7×7×7 k-mesh, bands at 4 k-points) on 16 vCPUs (AMD EPYC).", "HSE06+SOC single point with band energies (3 atoms, 5×5×5 k-mesh, bands at 3 k-points): 32 s on 16 vCPUs (AMD EPYC).", "Together these used 18 vCPU-minutes."]}}